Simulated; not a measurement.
{"formula": "SrAg2GaSn", "space_group": "Imm2", "property": "orbital make-up of the electronic states", "method": {"name": "r²SCAN, with Löwdin's projections of the states", "program": "our DFT code", "known_error": "In our tests on 61 crystals, our DFT code and VASP agreed within 0.05 eV on a centre and 1 point on a share nine times in ten, but another choice of orbitals often changes a share by 10 to 60% of itself, and typically moves a centre by 0.1 eV, or by 0.3 for an early metal's d and 0.7 for a metal's p."}, "notes": ["Our DFT code projects the states on free atoms' orbitals, made orthogonal by Löwdin's method, and our own script averages over energy, so counts and shares are approximate.", "A shell's centre is the mean energy of the middle 80% of its filled states, over all its element's atoms, and its marks are the means around their 10% and 90% points. Its count includes its share of the bonds, so a formally empty shell has one too.", "Energies are from the Fermi level, and states are counted down to −12 eV, or −17 for Ga 4s, Ga 4p, Sn 5s and Sn 5p. A shell may have gaps between its marks, so its centre is a mean and needn't be a level. Weight in a distant band can pull a mark far out, and the centre too.", "Densities of states are of both spins, and are converged to about 5%, except beside narrow peaks and in dips. Those at the Fermi level are averaged over about 0.1 eV, so beside a steep edge they take in its tail.", "The rest of the states lies in shells that aren't named, such as most elements' outer s, or in no orbital, as between the atoms. Most metals' empty p shells aren't projected on, so their neighbours' counts and shares take in part of that weight.", "The empty d shell of Sr is projected on for the shares, and not for the counts.", "The d shell of Sr is wide enough to take in part of the neighbours' states, so its weight at the Fermi level can be too high.", "These states are calculated without spin–orbit coupling, which would split Sn 5p."], "values": {"filled_shells": {"Ag 4d": {"electrons_per_atom": 9.8, "centre_eV": -5.1, "lower_mark_eV": -5.8, "upper_mark_eV": -4.1}, "Ga 4s": {"electrons_per_atom": 1.4, "centre_eV": -6.43, "lower_mark_eV": -9.3, "upper_mark_eV": -2.0}, "Ga 4p": {"electrons_per_atom": 2.7, "centre_eV": -2.61, "lower_mark_eV": -6.7, "upper_mark_eV": -0.4}, "Sn 5s": {"electrons_per_atom": 1.5, "centre_eV": -7.47, "lower_mark_eV": -9.5, "upper_mark_eV": -2.5}, "Sn 5p": {"electrons_per_atom": 3.1, "centre_eV": -2.85, "lower_mark_eV": -6.3, "upper_mark_eV": -0.6}}, "states_at_the_fermi_level_per_eV_per_atom": 0.49, "mean_states_per_eV_per_atom_in_ranges_from_the_fermi_level": {"−1.5 to 0 eV": 0.37, "−0.3 to 0 eV": 0.41, "0 to 0.3 eV": 0.4, "0 to 1.5 eV": 0.31}, "shares_at_the_fermi_level_percent": {"Sr 4d": 29, "Ga 4p": 24, "Sn 5p": 16, "Ag 4d": 4, "Ga 4s": 2, "Sn 5s": 2, "the rest": 23}, "states_at_the_fermi_level_per_eV_per_atom_of_its_element": {"Sr 4d": 0.7, "Ag 4d": 0.053, "Ga 4s": 0.051, "Ga 4p": 0.6, "Sn 5s": 0.043, "Sn 5p": 0.4}}, "structure": {"cell": {"a": 4.403, "b": 4.593, "c": 11.635}, "sites": [["Sr", "2a", 0, 0, 0], ["Ag", "2a", 0, 0, 0.3901], ["Ag", "2b", 0, 0.5, 0.73], ["Ga", "2a", 0, 0, 0.61], ["Sn", "2b", 0, 0.5, 0.252]], "relaxed_in": "r²SCAN", "starting_structure": "a calculated one from the Alexandria database"}, "ground_state": {"method": "r²SCAN", "program": "our DFT code", "energy_above_hull_meV_per_atom": 38, "magnetic_order": "none"}, "notes_on_the_results": {"notes": ["Within 1.5 eV of the Fermi level the density of states, per eV and atom and averaged over about 0.1 eV, is highest (0.51) at −0.05 eV. Within 1.5 eV of the Fermi level it is lowest (0.21) at +1.25 eV."]}, "run_times": {"this_property": ["Our DFT code, r²SCAN single point with density of states, 2 runs (5 atoms, 9×9×9 k-mesh, 16×16×16 k-mesh for the density of states): 35 to 46 s each on 16 vCPUs.", "Of these, the runs added for the analysis of the shells (methods run: r²SCAN) used 12 vCPU-minutes.", "Of these, the runs added for the analysis of the Fermi level (methods run: r²SCAN) used 9.3 vCPU-minutes.", "A calculation may also rest on runs that weren't added for it."]}}